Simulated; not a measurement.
{"formula": "Sc2ZrSnN", "space_group": "P4/mmm", "property": "orbital make-up of the electronic states", "method": {"name": "r²SCAN, with Löwdin's projections of the states", "program": "our DFT code", "known_error": "In our tests on 61 crystals, our DFT code and VASP agreed within 0.05 eV on a centre and 1 point on a share nine times in ten, but another choice of orbitals often changes a share by 10 to 60% of itself, and typically moves a centre by 0.1 eV, or by 0.3 for an early metal's d and 0.7 for a metal's p."}, "notes": ["Our DFT code projects the states on free atoms' orbitals, made orthogonal by Löwdin's method, and our own script averages over energy, so counts and shares are approximate.", "A shell's centre is the mean energy of the middle 80% of its filled states, over all its element's atoms, and its marks are the means around their 10% and 90% points. Its count includes its share of the bonds, so a formally empty shell has one too.", "What a shell has below the lowest energy that is counted, as in the 2s bands of N, O and F, is left out, so its count can be short.", "Energies are from the Fermi level, and states are counted down to −12 eV, or −17 for Sn 5s. A shell may have gaps between its marks, so its centre is a mean and needn't be a level. Weight in a distant band can pull a mark far out, and the centre too.", "Densities of states are of both spins, and are converged to about 5%, except beside narrow peaks and in dips. Those at the Fermi level are averaged over about 0.1 eV, so beside a steep edge they take in its tail.", "The rest of the states lies in shells that aren't named, such as most elements' outer s, or in no orbital, as between the atoms. Most metals' empty p shells aren't projected on, so their neighbours' counts and shares take in part of that weight.", "The d shell of Sc is wide enough to take in part of the neighbours' states, so its weight in the filled states and at the Fermi level can be too high.", "These states are calculated without spin–orbit coupling, which would split Sn 5p."], "values": {"filled_shells": {"Sc 3d": {"electrons_per_atom": 1.8, "centre_eV": -2.48, "lower_mark_eV": -5.9, "upper_mark_eV": -0.2}, "Zr 4d": {"electrons_per_atom": 3.0, "centre_eV": -2.5, "lower_mark_eV": -6.0, "upper_mark_eV": -0.2}, "Sn 5s": {"electrons_per_atom": 1.3, "centre_eV": -8.6, "lower_mark_eV": -9.1, "upper_mark_eV": -7.2}, "Sn 5p": {"electrons_per_atom": 3.2, "centre_eV": -3.23, "lower_mark_eV": -4.9, "upper_mark_eV": -2.4}, "N 2p": {"electrons_per_atom": 4.2, "centre_eV": -4.85, "lower_mark_eV": -5.9, "upper_mark_eV": -3.7}}, "states_at_the_fermi_level_per_eV_per_atom": 0.83, "mean_states_per_eV_per_atom_in_ranges_from_the_fermi_level": {"−1.5 to 0 eV": 0.4, "−0.3 to 0 eV": 0.69, "0 to 0.3 eV": 0.72, "0 to 1.5 eV": 0.93}, "shares_at_the_fermi_level_percent": {"Sc 3d": 44, "Zr 4d": 39, "Sn 5p": 6, "N 2p": 4, "Sn 5s": 1, "the rest": 7}, "states_at_the_fermi_level_per_eV_per_atom_of_its_element": {"Sc 3d": 0.92, "Zr 4d": 1.6, "Sn 5s": 0.026, "Sn 5p": 0.24, "N 2p": 0.15}}, "structure": {"cell": {"a": 4.419, "c": 4.556}, "sites": [["Sc", "2e", 0, 0.5, 0.5], ["Zr", "1a", 0, 0, 0], ["Sn", "1c", 0.5, 0.5, 0], ["N", "1b", 0, 0, 0.5]], "relaxed_in": "r²SCAN", "starting_structure": "a calculated one from the Alexandria database"}, "ground_state": {"method": "r²SCAN", "program": "our DFT code", "energy_above_hull_meV_per_atom": 92, "magnetic_order": "none"}, "notes_on_the_results": {"notes": ["Within 1.5 eV of the Fermi level the density of states, per eV and atom and averaged over about 0.1 eV, is highest (1.85) at +0.70 eV. It stays above half of that from +0.43 to +0.93 eV. Within 1.5 eV of the Fermi level it is lowest (0.073) at the lower end of that range."]}, "run_times": {"this_property": ["Our DFT code, r²SCAN single point with density of states (5 atoms, 8×8×8 k-mesh, 15×15×15 k-mesh for the density of states): 27 s on 4 vCPUs (Intel Xeon)."]}}